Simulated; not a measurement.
{"material": "amorphous SiO₂/largely crystalline HfO₂ with an oxide layer of Lu, at 3.6×10¹⁴ cations/cm²", "family": "thinner and thicker dipole layers between amorphous silica and largely crystalline hafnia", "design": {"dopant": "Lu", "codopant": null, "share": 50, "cations": 4}, "added_cations_1e14_per_cm2": {"Lu": 3.63}, "method": "Learned potentials made this structure. NEP89 quenched the two films, and PET-MAD relaxed them, and then, with every mass set to 25 u, melted the middle of the stack at 5000 K, held it at 3200 K for 4.5 ps, cooled it to 1400 K in 9 ps and then to 100 K, and relaxed it. r²SCAN at 500 eV (PAW, Γ point, dipole correction) then relaxed it for up to 12 steps, towards 0.12 eV/Å. Atoms tagged 0 stayed where the potentials put them, and those tagged 2 moved as one body. The undoped stacks' and crystalline oxides' values were calculated beforehand in the DFT code, with the same PAW files. A threshold shift is the vacuum step of a blank, which is the same stack with a layer of HfO₂, less this stack's. The blank's layer has as many cations as this one. What HSE06 adds to the blank is taken from a blank with eight. No cell was tested for whether bonds still join the silica to the hafnia.", "check_against_measurements": "At this dose the method failed its check. With La, Al and Y, mean shifts from the blank were 0.165 V off, where predicting no shift gives 0.166, though the three came out in the measured order. From the stack with no layer, which wasn't the check's zero, they were 0.05 V off. The measured values were interpolated or scaled from other doses, and the other elements and quantities are unchecked at this one. No measured shift was compared for Lu.", "limits": "There is no silicon channel, gate metal or fixed charge, and the layer was put at the interface by hand. The potentials have no explicit long-range electrostatics. PET-MAD's energies favour large dipoles more than r²SCAN's do, so it probably exaggerates differences between layers. The slab's free faces can set its gap. The melt's height is fixed by an assumed volume for each oxide, which the added thickness mostly repeats.", "note": "This is one small glass. Its step scatters from glass to glass by 0.6 to 1.2 V, depending on the layer, so only the mean of many is a prediction. A state's shares are as the DFT code divides it among the atoms, and another division would give other shares.", "zero_of_the_shifts": "The blank only adds HfO₂ to HfO₂, which should shift nothing, yet its vacuum step lies 0.21 ± 0.05 V from that of the stack with no layer, for an unknown cause. So the zero of these shifts is unsure by about that much, and those from the blank were mostly more negative than the measured ones. This layer's mean shift is negative from the blank and positive from the stack with no layer, so the calculation doesn't show which way it moves a threshold.", "threshold_shift_of_all_cells_V": {"mean": -0.047, "standard_error": 0.087, "cells": 128, "mean_from_the_stack_with_no_layer": 0.166}, "r2SCAN": {"vacuum_step_hafnia_less_silica_eV": -0.462, "slab_gap_eV": 3.615, "highest_filled_state_shares": {"O": 0.95, "Si": 0.0, "Hf": 0.04, "Lu": 0.0}, "lowest_empty_state_shares": {"O": 0.56, "Si": 0.42, "Hf": 0.02, "Lu": 0.01}, "threshold_shift_V": -1.244, "largest_force_left_eV_per_angstrom": 0.063, "dopants": {"Lu": {"effective_coordination_number": 5.42, "oxygen_bond_angstrom": 2.218, "share_of_its_oxygens_on_Si": 0.37, "share_of_its_oxygens_on_Hf": 0.79}}, "Si_O_Si_bridges": 41, "oxygens_on_one_Si": 13, "O_O_bonds": 0}, "structure_from_the_learned_potentials": {"cell_angstrom": [10.5, 10.5, 28.0], "elements": "O O O O O Si Si O Si Si Si Si O O O O O O Si O O O Si O Si Si O Si Si O O O O O O Si O O O O Si O O O O Si Si Si O O O Si Si Si O O O O O O O Si O O O Si O O Si Si O O Hf Hf O Hf Hf O Hf O O O O O Hf O O O O Hf O O Hf Hf Hf Hf Hf O Hf O O Hf Hf O O O O O O O O Hf O O Hf O Hf O O O O O Hf O O Hf O O O O O Hf O O O O Hf O Hf O O O Hf O O Lu O O Lu O O Lu Lu O", "tags": "1110001010101101001111000100110001011100111010110101001111011100011100002121211222111211111221211111222121112222222222212111111221222111211212221111111111", "positions_angstrom": [[7.202, 0.718, 9.904], [1.168, 7.882, 9.721], [3.94, 3.122, 13.073], [3.056, 2.138, 5.354], [9.836, 2.84, 7.647], [6.588, 8.017, 8.604], [9.095, 8.116, 13.446], [6.633, 6.939, 7.4], [2.754, 8.225, 9.392], [5.746, 5.693, 6.912], [7.354, 4.106, 12.651], [9.728, 3.36, 6.092], [9.376, 9.892, 10.459], [4.929, 6.553, 15.034], [7.892, 8.933, 8.449], [2.155, 0.273, 11.206], [4.562, 0.267, 6.521], [6.863, 2.815, 7.587], [6.832, 6.831, 11.556], [1.93, 3.028, 11.447], [7.19, 2.704, 11.865], [6.58, 7.361, 10.056], [1.737, 2.535, 6.188], [1.404, 1.349, 7.264], [3.181, 6.99, 6.767], [0.578, 6.408, 9.974], [0.522, 5.616, 8.596], [4.098, 9.515, 7.388], [9.498, 10.49, 11.95], [3.14, 0.684, 13.803], [2.936, 9.624, 8.54], [5.341, 8.984, 8.277], [10.031, 4.957, 6.218], [10.467, 1.265, 12.125], [1.696, 6.51, 6.366], [1.258, 1.582, 11.126], [3.454, 8.009, 10.846], [2.985, 7.535, 13.285], [3.284, 7.019, 8.402], [5.412, 4.876, 8.273], [4.428, 1.59, 13.353], [0.563, 1.811, 9.695], [5.41, 7.026, 12.3], [1.871, 3.975, 6.956], [6.27, 4.418, 13.818], [6.883, 3.196, 5.992], [2.742, 4.013, 12.452], [5.886, 5.214, 15.192], [3.531, 8.483, 6.265], [5.147, 4.316, 16.303], [0.426, 2.668, 5.232], [3.817, 6.902, 12.059], [5.512, 3.273, 8.387], [0.095, 1.511, 8.219], [0.112, 5.896, 11.333], [7.212, 5.27, 11.52], [3.366, 5.368, 11.707], [1.716, 4.57, 13.563], [6.562, 4.777, 5.863], [5.24, 1.057, 11.979], [8.03, 0.208, 12.522], [8.405, 10.28, 9.222], [9.449, 0.382, 8.122], [4.343, 6.039, 6.187], [8.344, 2.953, 5.384], [6.316, 1.721, 10.913], [5.511, 2.706, 9.889], [8.039, 7.626, 12.298], [0.892, 5.282, 7.058], [4.426, 1.811, 6.145], [4.299, 2.592, 7.568], [5.72, 2.302, 5.297], [7.393, 1.844, 22.338], [1.042, 5.099, 17.615], [2.14, 0.7, 22.757], [0.54, 8.68, 18.422], [3.892, 1.85, 22.338], [1.76, 9.231, 14.973], [9.474, 2.648, 16.326], [2.137, 5.954, 22.765], [0.389, 3.103, 20.759], [9.14, 8.393, 22.707], [5.938, 1.657, 17.822], [2.531, 5.43, 16.44], [5.097, 0.53, 16.408], [5.644, 0.7, 22.761], [2.368, 4.706, 19.037], [4.582, 6.723, 18.159], [3.269, 1.171, 16.728], [7.39, 9.232, 18.544], [10.229, 6.768, 17.812], [0.387, 5.629, 20.951], [3.887, 7.104, 22.335], [1.701, 0.585, 15.73], [9.14, 9.761, 21.228], [7.202, 2.933, 18.582], [8.473, 5.724, 17.389], [7.441, 7.45, 17.792], [10.374, 5.058, 13.952], [6.999, 9.949, 16.758], [9.137, 5.952, 22.768], [0.389, 1.846, 22.338], [5.641, 9.765, 21.232], [8.937, 1.816, 18.214], [5.639, 5.956, 22.765], [2.15, 9.69, 19.197], [5.517, 9.568, 19.131], [2.114, 7.746, 17.605], [7.392, 0.378, 20.94], [5.639, 3.142, 22.712], [9.14, 3.138, 22.721], [2.139, 9.767, 21.229], [2.136, 8.395, 22.701], [0.389, 8.355, 20.748], [7.39, 7.101, 22.337], [0.389, 0.382, 20.943], [9.139, 4.511, 21.246], [7.399, 3.101, 20.759], [5.636, 8.396, 22.707], [8.221, 8.82, 14.607], [3.89, 8.356, 20.749], [5.734, 4.312, 19.091], [4.171, 4.87, 17.96], [8.868, 4.65, 19.038], [7.279, 5.994, 15.647], [7.277, 0.197, 14.331], [8.28, 1.488, 15.326], [7.394, 8.35, 20.751], [3.889, 5.628, 20.952], [4.356, 9.019, 16.722], [3.893, 0.382, 20.945], [5.64, 4.516, 21.243], [2.141, 3.141, 22.713], [7.814, 3.808, 16.887], [8.845, 4.104, 13.272], [10.033, 4.782, 15.951], [0.388, 7.103, 22.335], [10.037, 6.965, 14.028], [3.805, 8.48, 18.602], [9.138, 0.695, 22.759], [0.475, 1.976, 15.138], [7.392, 5.628, 20.951], [2.137, 4.514, 21.241], [3.891, 3.104, 20.756], [9.271, 9.638, 19.12], [2.129, 9.477, 12.875], [10.188, 9.224, 12.798], [5.521, 1.595, 14.593], [6.375, 8.033, 15.774], [0.571, 10.435, 17.328], [0.68, 3.101, 17.613], [0.354, 1.538, 18.927], [3.02, 7.472, 15.57], [5.612, 9.643, 14.623]]}, "structure_after_r2SCAN": {"cell_angstrom": [10.5, 10.5, 28.0], "elements": "O O O O O Si Si O Si Si Si Si O O O O O O Si O O O Si O Si Si O Si Si O O O O O O Si O O O O Si O O O O Si Si Si O O O Si Si Si O O O O O O O Si O O O Si O O Si Si O O Hf Hf O Hf Hf O Hf O O O O O Hf O O O O Hf O O Hf Hf Hf Hf Hf O Hf O O Hf Hf O O O O O O O O Hf O O Hf O Hf O O O O O Hf O O Hf O O O O O Hf O O O O Hf O Hf O O O Hf O O Lu O O Lu O O Lu Lu O", "tags": "1110001010101101001111000100110001011100111010110101001111011100011100002121211222111211111221211111222121112222222222212111111221222111211212221111111111", "positions_angstrom": [[7.254, 0.683, 9.863], [1.261, 7.805, 9.837], [4.187, 3.058, 12.99], [3.056, 2.138, 5.354], [9.836, 2.84, 7.647], [6.588, 8.017, 8.604], [9.308, 8.053, 13.351], [6.633, 6.939, 7.4], [2.811, 8.227, 9.418], [5.746, 5.693, 6.912], [7.581, 4.052, 12.524], [9.728, 3.36, 6.092], [9.477, 9.867, 10.407], [5.172, 6.475, 14.91], [7.892, 8.933, 8.449], [2.254, 0.145, 11.061], [4.562, 0.267, 6.521], [6.863, 2.815, 7.587], [7.005, 6.772, 11.5], [2.196, 2.902, 11.335], [7.357, 2.666, 11.733], [6.666, 7.326, 10.027], [1.737, 2.535, 6.188], [1.404, 1.349, 7.264], [3.181, 6.99, 6.767], [0.683, 6.317, 10.015], [0.522, 5.616, 8.596], [4.098, 9.515, 7.388], [9.678, 10.45, 11.9], [3.333, 0.62, 13.688], [2.936, 9.624, 8.54], [5.341, 8.984, 8.277], [10.031, 4.957, 6.218], [10.662, 1.212, 12.08], [1.696, 6.51, 6.366], [1.42, 1.502, 11.043], [3.621, 7.964, 10.808], [3.135, 7.386, 13.198], [3.284, 7.019, 8.402], [5.412, 4.876, 8.273], [4.639, 1.521, 13.3], [0.619, 1.814, 9.674], [5.583, 6.927, 12.248], [1.871, 3.975, 6.956], [6.502, 4.369, 13.684], [6.883, 3.196, 5.992], [2.982, 3.909, 12.342], [6.142, 5.148, 15.068], [3.531, 8.483, 6.265], [5.426, 4.226, 16.17], [0.426, 2.668, 5.232], [3.998, 6.795, 11.979], [5.512, 3.273, 8.387], [0.095, 1.511, 8.219], [0.326, 5.713, 11.375], [7.442, 5.23, 11.398], [3.57, 5.27, 11.567], [1.961, 4.459, 13.449], [6.562, 4.777, 5.863], [5.4, 0.977, 11.919], [8.231, 0.169, 12.502], [8.447, 10.248, 9.222], [9.449, 0.382, 8.122], [4.343, 6.039, 6.187], [8.344, 2.953, 5.384], [6.411, 1.698, 10.855], [5.543, 2.684, 9.877], [8.226, 7.575, 12.211], [0.892, 5.282, 7.058], [4.426, 1.811, 6.145], [4.299, 2.592, 7.568], [5.72, 2.302, 5.297], [7.726, 1.803, 22.174], [1.336, 5.048, 17.453], [2.473, 0.659, 22.593], [0.852, 8.613, 18.282], [4.225, 1.809, 22.174], [2.006, 9.138, 14.857], [9.755, 2.635, 16.158], [2.47, 5.913, 22.601], [0.723, 3.062, 20.595], [9.473, 8.352, 22.543], [6.224, 1.607, 17.739], [2.835, 5.338, 16.289], [5.328, 0.498, 16.35], [5.978, 0.659, 22.597], [2.666, 4.676, 18.882], [4.924, 6.657, 17.948], [3.507, 1.138, 16.625], [7.72, 9.248, 18.366], [10.53, 6.742, 17.615], [0.721, 5.588, 20.787], [4.221, 7.063, 22.171], [1.974, 0.514, 15.586], [9.474, 9.72, 21.064], [7.517, 2.897, 18.432], [8.774, 5.708, 17.227], [7.774, 7.464, 17.624], [10.617, 5.009, 13.726], [7.286, 9.945, 16.575], [9.471, 5.911, 22.604], [0.722, 1.806, 22.174], [5.974, 9.724, 21.068], [9.228, 1.764, 18.041], [5.973, 5.915, 22.6], [2.479, 9.624, 19.032], [5.842, 9.506, 18.963], [2.429, 7.612, 17.533], [7.726, 0.338, 20.776], [5.972, 3.101, 22.548], [9.474, 3.097, 22.556], [2.472, 9.726, 21.065], [2.47, 8.354, 22.537], [0.722, 8.314, 20.584], [7.724, 7.06, 22.173], [0.722, 0.341, 20.778], [9.473, 4.47, 21.082], [7.732, 3.06, 20.595], [5.969, 8.355, 22.543], [8.47, 8.739, 14.537], [4.224, 8.315, 20.585], [6.064, 4.289, 18.934], [4.473, 4.802, 17.826], [9.205, 4.636, 18.867], [7.526, 5.944, 15.508], [7.521, 0.122, 14.328], [8.503, 1.53, 15.186], [7.728, 8.31, 20.587], [4.222, 5.587, 20.788], [4.614, 8.974, 16.602], [4.226, 0.341, 20.781], [5.973, 4.475, 21.079], [2.475, 3.1, 22.548], [8.099, 3.791, 16.754], [9.072, 4.02, 13.132], [10.323, 4.741, 15.754], [0.721, 7.062, 22.17], [10.268, 6.905, 13.894], [4.124, 8.389, 18.473], [9.472, 0.654, 22.594], [0.732, 1.869, 15.0], [7.725, 5.587, 20.787], [2.47, 4.473, 21.077], [4.225, 3.063, 20.592], [9.604, 9.607, 18.965], [2.331, 9.368, 12.774], [10.387, 9.156, 12.683], [5.722, 1.532, 14.539], [6.597, 7.966, 15.686], [0.872, 10.35, 17.18], [0.969, 3.058, 17.458], [0.652, 1.471, 18.75], [3.281, 7.381, 15.476], [5.84, 9.568, 14.498]]}, "run_times": ["melt and quench of 2 cells with the learned potential PET-MAD, 64 runs (154 atoms): 1,735 to 4,875 s each on 4 vCPUs (AMD EPYC, Intel Xeon).", "r²SCAN relaxation, 128 runs (154 atoms): 93 to 988 s each on 16 vCPUs (AMD EPYC, Intel Xeon).", "HSE06 single point, 4 runs (154 atoms): 385 to 633 s each on 16 vCPUs (AMD EPYC, Intel Xeon)."]}